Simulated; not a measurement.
{"formula": "C30H24Cl2CuN4O2", "space_group": "P-1", "property": "band gap", "method": {"name": "HSE06, without phonons or spin–orbit coupling", "program": "dft", "known_error": "In our tests on nine magnetic oxides of copper, HSE06's gap was always wider than the measured one, by 1.4 eV on average."}, "notes": ["The least direct gap is taken within one spin.", "Coordinates of k are in the reciprocal axes of the conventional cell.", "The remaining notes are on the crystal's structure and ground state.", "r²SCAN binds monovalent Cu in halides too weakly against divalent Cu and the metal, by 0.3 to 0.5 eV for each Cu atom in our tests against measurement. So it makes the real CuCl, CuBr and CuI unstable, and halides with less Cu too stable.", "r²SCAN+rVV10 can choose the wrong magnetic order, or give one to a crystal that really has none."], "caution": "The crystal's structure or ground state is in some doubt; see the notes after the results.", "values": {"band_gap_eV": 2.47, "gap_type": "indirect, but nearly direct", "valence_top_at": "zone-boundary point k = (0.5, 0, 0)", "conduction_bottom_at": "zone-boundary point k = (0, 0.5, 0)", "least_direct_gap_eV": 2.49, "least_direct_gap_at": "zone-boundary point k = (0, 0.5, 0)", "sizes_of_the_largest_moments_within_atomic_spheres_μB": {"Cu": 0.67}}, "structure": {"cell": {"a": 7.996, "b": 9.058, "c": 9.518, "alpha": 75.15, "beta": 75.93, "gamma": 80.5}, "sites": [["N", "2i", 0.1043, 0.8254, 0.139], ["N", "2i", 0.2046, 0.5327, 0.9442], ["H", "2i", 0.05, 0.223, 0.3574], ["H", "2i", 0.1099, 0.2365, 0.5993], ["H", "2i", 0.1137, 0.5336, 0.7588], ["H", "2i", 0.1922, 0.347, 0.8556], ["H", "2i", 0.2242, 0.8625, 0.6485], ["H", "2i", 0.2806, 0.5717, 0.383], ["H", "2i", 0.3398, 0.4774, 0.7433], ["H", "2i", 0.3793, 0.9278, 0.1729], ["H", "2i", 0.3961, 0.2431, 0.0118], ["H", "2i", 0.4413, 0.937, 0.4129], ["H", "2i", 0.4474, 0.3133, 0.4293], ["H", "2i", 0.5102, 0.1562, 0.2412], ["Cu", "1a", 0, 0, 0], ["C", "2i", 0.0103, 0.8003, 0.406], ["C", "2i", 0.0449, 0.807, 0.5401], ["C", "2i", 0.1246, 0.6744, 0.9597], ["C", "2i", 0.1328, 0.8426, 0.2754], ["C", "2i", 0.1553, 0.6957, 0.1036], ["C", "2i", 0.2001, 0.8555, 0.5434], ["C", "2i", 0.2127, 0.4682, 0.8182], ["C", "2i", 0.2474, 0.5537, 0.1699], ["C", "2i", 0.2792, 0.4594, 0.0667], ["C", "2i", 0.2866, 0.8949, 0.2762], ["C", "2i", 0.3062, 0.5012, 0.3022], ["C", "2i", 0.3198, 0.8994, 0.4116], ["C", "2i", 0.3727, 0.3162, 0.0904], ["C", "2i", 0.3994, 0.3564, 0.3276], ["C", "2i", 0.4336, 0.267, 0.2224], ["O", "2i", 0.0402, 0.7659, 0.8783], ["Cl", "2i", 0.2703, 0.0541, 0.8672]], "relaxed_in": "r²SCAN+rVV10", "starting_structure": "a measured one from the Crystallography Open Database"}, "ground_state": {"method": "r²SCAN+rVV10", "program": "dft", "energy_above_hull_meV_per_atom": 224, "band_gap_eV": 1.27, "magnetic_order": "ferromagnetic", "kind_of_order_is_decided_in_this_method": false}, "notes_on_the_results": {"notes": ["Both edges belong to the majority spin.", "The remaining notes are on the crystal's structure and ground state.", "The magnetic order is undecided, since the lowest states are too close to rank with confidence. The spins lie 8.0 Å or more apart and hardly couple, so they would be paramagnetic at all but the lowest temperatures.", "The gap depends on the order: in r²SCAN+rVV10 and on the same k-points, another state, with opposed spins and no net moment, has a gap that is 0.08 eV wider."]}, "run_times": {"this_property": ["HSE06 single point with band energies (63 atoms, 12 k-points, bands at 6 k-points, spin-polarised): 81 s on 32 vCPUs (Intel Xeon)."]}}